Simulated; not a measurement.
{"step": "CH3NH2* → CH2NH2* + H*", "face": "Ru(10-15)", "about": "Part of a network of reactions for the thermal atomic layer deposition of Ru on itself. The slab was cut from the crystal at rev-vdW-DF2's lattice (a = 2.711, c = 4.276 Å), and is 7.2 Å thick, with its lowest 50% of atoms held. It has narrow (0001) terraces, between steps of both close-packed sorts. In rev-vdW-DF2's tests of this slab with Cl, CO and an adatom, a finer k-mesh than the energies' moved an energy of adsorption by up to 0.01 eV (0.6%), a wider cell (where the site was the same) by 0.01 eV (0.6%), and more held layers by 0.13 eV (7.0%), where the percentages are of those energies' mean size.", "method": "Plane-wave PAW DFT in our DFT code. rev-vdW-DF2 made the structures and vibrations, from starts that learned potentials proposed, and r²SCAN+rVV10, optB88-vdW and RPBE are single points on those structures. optB88-vdW is close kin to rev-vdW-DF2, so their agreement shows little, and RPBE has no dispersion, so it binds large fragments too weakly. A star marks what is adsorbed. Each fragment is alone in its cell on a clean face, where a film that grows is crowded and rough. Energies are electronic, with no zero-point energy unless they say so. The slab is Ru80, with its lowest 40 atoms held, in a cell of 1.35 nm² by 25 Å, with a dipole correction. Its k-mesh is 2×2 shifted for structures and 3×3 for energies, which are extrapolated from a Gaussian smearing of 0.2 eV. Each energy had a search for lower electronic states. rev-vdW-DF2's also tested for a magnet, and the other methods have spin only where it found one. Wavenumbers are with the slab held still, so by the reduced mass the stretch of a bond to one of its atoms is too low, by up to about half where that atom is much the lighter. Reactants and products are each at their lowest found, and apart, from runs that aren't among those timed here. Free molecules and solids were relaxed in rev-vdW-DF2 too, in cells and meshes of their own, and each method has one cutoff for them and the slab. Atoms count as bonded within 1.22 times the sum of their covalent radii plus 0.1 Å, and hollows of different stacking aren't told apart.", "search": "The learned potential PET-MAD began 18 scans and 40 guesses with the bonds half made, and refined the lowest, which it also tried at 24 other places. Another learned potential climbed from 32 copies of the lowest tops. DFT tried 3 of the lowest paths, and a lower one may exist. Moves between sites and conformers are taken to be faster than the step. One calculator jumped between all these structures, which is the likely cause of any warning on its trajectory's energy.", "known_errors": ["Against 15 barriers of small molecules on Ru, Rh, Ir and NiAl, derived from measurements (three are those of functionals that match molecular beams, one of them RPBE), the mean absolute error was 0.41 eV (46% of the mean size) in rev-vdW-DF2, 0.50 (55%) in r²SCAN+rVV10, 0.35 (39%) in optB88-vdW and 0.16 (18%) in RPBE. On average rev-vdW-DF2 put the 7 from the gas 0.56 eV (77%) too low, the 5 splittings on the surface 0.29 eV (31%) too low and the 3 recombinations 0.28 eV (22%) too high. In rev-vdW-DF2, 29 differences between them of over 0.2 eV (0.87 on average) were 58% off, and 86% had the right sign. So rev-vdW-DF2 missed our pass mark (0.2 eV and 25%, with differences under 50% off and 85% right in sign). RPBE met it. Trends between faces are barely tested. No measured case had a halogen, a precursor or a large ligand, or was on Mo or a silicide.", "A random 162 steps were searched again on PET-MAD alone, about three times as hard and from another seed. In rev-vdW-DF2 its top was over 0.1 eV lower (about 14% of a typical barrier) in 24, and that much higher in 11. Only 10 of the lower ones were converged saddles that lead to the products, and those were at most 0.5 eV lower.", "As a test of the program alone, VASP made r²SCAN+rVV10 single points on the same structures for 1099 steps of smaller fragments without spin. Its barriers differed from our DFT code's by a mean 0.004 eV (0.6% of their mean size), and by at most 0.03."], "outcome": "The top is a saddle that was converged on DFT's forces, with a negative curvature along its mode. DFT relaxations from its two sides gave the structures before and after it. Those could stop at 0.05 eV/Å, so either may be a shelf and no true minimum.", "top_above_the_reactants_eV": {"rev-vdW-DF2": 0.47, "r²SCAN+rVV10": 0.45, "optB88-vdW": 0.58, "RPBE": 0.7, "range": "0.25 eV, 45% of their mean size (0.13 eV without RPBE)"}, "top_above_the_free_molecule_eV": {"rev-vdW-DF2": -1.09, "r²SCAN+rVV10": -1.27, "optB88-vdW": -0.98, "RPBE": -0.17, "range": "1.10 eV, 125% of their mean size (0.29 eV without RPBE)", "signs": "agree"}, "reaction_energy_eV": {"rev-vdW-DF2": -0.44, "r²SCAN+rVV10": -0.51, "optB88-vdW": -0.38, "RPBE": -0.27, "range": "0.24 eV, 60% of their mean size (0.13 eV without RPBE)", "signs": "agree"}, "rates": {"about": "By transition-state theory, at kT/h over the highest in free energy of the top and the two sides, with no tunnelling, diffusion or count of equivalent paths. Where two fragments meet, a constant is per site, and is to be multiplied by both coverages. The adsorbate's atoms vibrate harmonically on a rigid slab, with imaginary modes and those under 50 cm⁻¹ raised to that, which understates the entropy of what is loosely bound.", "°C": [200, 300, 400], "forward": {"rev-vdW-DF2_zero_point_change_to_the_top_eV": -0.17, "rev-vdW-DF2_prefactor_over_the_top_at_300_°C_per_s": "4.2e+11", "log10_rate_constant_per_s": {"rev-vdW-DF2": [8.4, 9.0, 9.4], "r²SCAN+rVV10": [8.6, 9.1, 9.5], "optB88-vdW": [7.3, 8.1, 8.6], "RPBE": [6.0, 7.0, 7.7], "range": [2.6, 2.1, 1.8], "range_without_RPBE": [1.3, 1.0, 0.9]}}, "backward": {"rev-vdW-DF2_zero_point_change_to_the_top_eV": -0.01, "rev-vdW-DF2_prefactor_over_the_top_at_300_°C_per_s": "3.3e+12", "log10_rate_constant_per_s": {"rev-vdW-DF2": [3.0, 4.7, 5.9], "r²SCAN+rVV10": [2.4, 4.2, 5.4], "optB88-vdW": [2.5, 4.2, 5.5], "RPBE": [2.3, 4.1, 5.4], "range": [0.7, 0.6, 0.5], "range_without_RPBE": [0.6, 0.5, 0.5]}}, "from_the_gas": {"about": "Of an ideal gas that is trapped at every collision, and then either leaves or takes this step, on 15 sites a nm².", "collisions_per_site_and_s_at_10_Pa": [14000.0, 13000.0, 12000.0], "log10_chance_per_collision": {"rev-vdW-DF2": [0.0, 0.0, 0.0], "r²SCAN+rVV10": [0.0, 0.0, 0.0], "optB88-vdW": [0.0, 0.0, 0.0], "RPBE": [-1.9, -2.3, -2.6], "range": [1.9, 2.3, 2.6], "range_without_RPBE": [0.0, 0.0, 0.0]}}}, "in_rev-vdW-DF2": {"apart": {"CH3NH2*": "N to 1 Ru", "CH2NH2*": "C to 1 Ru; N to 1 Ru", "H*": "H to 2 Ru"}, "along_the_path": {"before": {"eV_against_the_top_on_the_structures_mesh": -0.47, "parting_C1–H4_Å": 1.1, "bonded": "N to 1 Ru"}, "top": {"eV_against_the_top_on_the_structures_mesh": 0.0, "parting_C1–H4_Å": 1.46, "bonded": "C to 1 Ru; H to 1 Ru; N to 1 Ru"}, "after": {"eV_against_the_top_on_the_structures_mesh": -0.57, "parting_C1–H4_Å": 2.55, "bonded": "C to 1 Ru; H to 2 Ru; N to 1 Ru"}}, "at_the_top": {"bonds_to_the_slab_Å": {"C1–Ru(s)": [2.24], "H4–Ru(s)": [1.76], "N5–Ru(s)": [2.18]}, "own_bonds_Å": {"C1–H2": 1.1, "C1–H3": 1.1, "C1–N5": 1.47, "N5–H6": 1.03, "N5–H7": 1.03}, "bader_charge_e": -0.01, "bader_charges_e": {"C1": 0.13, "H2": 0.05, "H3": 0.05, "H4": -0.01, "N5": -1.01, "H6": 0.39, "H7": 0.38}, "work_function_eV": {"clean": 4.87, "with_it": 4.21}, "d_band_centre_of_the_bonded_atoms_when_clean_eV": -1.32, "largest_move_of_a_slab_atom_Å": 0.08, "wavenumbers_cm-1": "931i 114 156 189 357 395 529 691 775 956 988 1005 1142 1249 1378 1536 1544 2920 2986 3244 3385", "structure_Å": "C1 0.00 0.00 1.72; H2 -0.94 0.33 2.19; H3 0.85 0.41 2.29; H4 -0.56 0.43 0.44; N5 0.11 -1.46 1.62; H6 -0.81 -1.89 1.39; H7 0.46 -1.89 2.48; Ru(s) 1.09 0.76 -0.08; Ru(s) 1.36 -1.90 -0.11"}}, "notes": ["No barrier was sought between the gas and its adsorbed state."], "run_times": ["a search for a fragment's poses with the learned potential PET-MAD (87 atoms): 278 s on 16 vCPUs (Intel Xeon).", "a search for a step's saddles with the learned potential PET-MAD (87 atoms): 1,509 s on 16 vCPUs (Intel Xeon).", "rev-vdW-DF2 search for a saddle and its ends in our DFT code, with the learned potential PET-MAD choosing the steps (87 atoms): 1,460 s on 16 vCPUs (Intel Xeon).", "rev-vdW-DF2 relaxation of a slab in our DFT code (80 atoms): 45 s on 16 vCPUs (AMD EPYC).", "rev-vdW-DF2 single point on a slab in our DFT code, with a search for lower electronic states, 3 runs (80 to 87 atoms): 31 to 1,694 s each on 16 vCPUs (AMD EPYC, Intel Xeon).", "r²SCAN+rVV10 single point on a slab in our DFT code, with a search for lower electronic states, 2 runs (80 to 87 atoms): 170 to 232 s each on 16 vCPUs (AMD EPYC).", "optB88-vdW single point on a slab in our DFT code, with a search for lower electronic states, 2 runs (80 to 87 atoms): 45 to 88 s each on 16 vCPUs (AMD EPYC).", "RPBE single point on a slab in our DFT code, with a search for lower electronic states, 2 runs (80 to 87 atoms): 39 to 67 s each on 16 vCPUs (AMD EPYC).", "searches for saddles and their ends with a learned potential, and not DFT (87 atoms): 30 s on one shared H100.", "rev-vdW-DF2 force constants of an adsorbate by finite differences in our DFT code, 2 runs (87 atoms): 818 to 1,180 s each on 16 vCPUs (Intel Xeon)."]}